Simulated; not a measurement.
{"what": "The passage of one Mg atom through monolayer 1T-PtSe₂ with no defect.", "series": ["Metals through monolayer 1T-PtSe₂ with no defect (the metal changes)", "Mg through openings in monolayer 1T-PtSe₂ (the opening changes)", "Mg through sheets with no defect (the sheet changes)"], "method": "Plane-wave PAW DFT in our DFT code, with a smooth cutoff about 570 eV, Gaussian smearing of 0.01 eV, a dipole correction and a search for lower electronic states at each minimum and top. Structures, and every value that names no other method, are from r²SCAN+rVV10 on Γ alone, at its own lattice constant. The values of HSE06+rVV10, rev-vdW-DF2, RPBE are single points at those structures, and not their own minima or saddles. HSE06's rVV10 has our DFT code's own fitted damping. RPBE has no dispersion. Each value under energies includes the change that r²SCAN+rVV10 gave on a Γ-centred 3×3 k-mesh. The periodic cell is neutral, with one guest, and the sheet free-standing, with no substrate, metal film or field. Energies are static, with no zero-point or thermal terms, and with collinear spin and no spin–orbit coupling.", "search": "The learned potential PET-MAD-S 1.6 proposed the structures: it dropped the atom on up to ten spots of each face (or of one, where they're alike) and put it at 16 random places in the sheet, all within 2.4 Å of the cell's middle, and relaxed 15 ways through, of which 2 had their minima relaxed in DFT. The minima and tops given here were then relaxed in r²SCAN+rVV10, with every atom free and the cell fixed, the tops by a climbing elastic band. The atom was also dropped on any of the usual sites that those lacked in r²SCAN+rVV10 itself. The path is the lowest over all those hops, which may be joined through copies by symmetry. Hops that looked far lower than the highest weren't climbed. No path was tried on which the atom stays behind in place of one of the sheet's, so a lower route may exist.", "lab_check": "The barriers are unchecked, as we found no measured one for a metal's passage through a known opening. Against related measurements, mostly on supported sheets or bulk crystals, r²SCAN+rVV10 missed two of our marks. Taking a top under the free atom's energy plus 0.3 eV as passable, it gave 4 of 5 reported outcomes (3 of them inferred with DFT's help), but not the only one that was blocked, Au at bilayer silica. For K on graphene it gave a binding 46% (0.46 eV) stronger, and a height just over 7% lower, than those on graphite, against marks of 25% and 7%. It met our marks on 6 bond lengths in graphene's holes (1.2% off on average; 4 are EXAFS fits of N-doped carbon powders) and on adatoms' sites and magnetism (5 of 6 right, but not Co's site).", "known_errors": "The search can miss a lower path or minimum. A second one, with other random starts and twice the effort, moved 5 of 58 random cases' barriers by over 0.1 eV: one down by 0.4 eV (53%), and four up by 8 to 14%. Another learned potential led DFT to a barrier over 0.1 eV lower in 2 of 27 (by 4 to 5%), and to such a deeper minimum in 1 of 28 (by 7% of its binding). Cells about twice as large moved 10 barriers by 0.05 eV on average (1.5% of their mean, but 45% of the smallest), and their binding energies by up to 7%, though the cases that depend most on the k-mesh weren't among them. In 4 cases VASP, on the same structures, differed by up to 0.02 eV in the barrier (at most 8%) and up to 0.13 eV in the binding energy (29% of that one).", "definitions": "A minimum counts if the guest has pulled none of the sheet's atoms from its place, or else only where no other was found. A landing is the lowest such one that an atom dropped from that side relaxed into, which can lie within the sheet, or at which the proposed paths stopped at over 1.8 Å from the middle on that side, if the way from there has the same top. A barrier is the path's top over that landing, so it leaves out the energy to get away again afterwards. The binding energy is the free atom's and the empty sheet's, less that of the deepest minimum that counts, which needn't lie on the path. A height is over the sheet's middle plane, as that lies about the atom. The solid metal is hcp Mg.", "doubts": ["Some of these results are doubtful; see the notes after them."], "empty_sheet": {"cell": "Pt16Se32", "unstrained_lattice_constant_A": 3.684, "faces_are_alike": true, "widest_straight_channel_radius_to_the_nuclei_A": 1.22, "cell_moment_muB": {"r²SCAN+rVV10": 0.0, "HSE06+rVV10": 0.0, "rev-vdW-DF2": 0.0, "RPBE": 0.0}, "highest_filled_and_lowest_empty_level_from_the_upper_vacuum_eV": {"r²SCAN+rVV10": [-5.87, -4.3], "HSE06+rVV10": [-6.06, -4.14]}}, "free_atom_moment_muB": {"r²SCAN+rVV10": 0.0, "HSE06+rVV10": 0.0, "rev-vdW-DF2": 0.0, "RPBE": 0.0}, "outcome": "A trap lies on the path, out of which the atom has to climb about 1.9 eV in r²SCAN+rVV10, more than the barrier from above.", "energies": {"barrier_from_above_eV": {"r²SCAN+rVV10": 1.0, "HSE06+rVV10": 1.01, "rev-vdW-DF2": 1.07, "RPBE": 1.02}, "binding_energy_eV": {"r²SCAN+rVV10": 1.88, "HSE06+rVV10": 1.57, "rev-vdW-DF2": 1.52, "RPBE": 1.33}, "top_over_the_free_atom_eV": {"r²SCAN+rVV10": 0.02, "HSE06+rVV10": 0.2, "rev-vdW-DF2": 0.35, "RPBE": 0.68}, "top_over_the_deepest_minimum_eV": {"r²SCAN+rVV10": 1.9, "HSE06+rVV10": 1.77, "rev-vdW-DF2": 1.87, "RPBE": 2.01}, "deepest_minimum_over_the_solid_metal_eV": {"r²SCAN+rVV10": -0.06}, "top_over_the_solid_metal_eV": {"r²SCAN+rVV10": 1.83}}, "landing_from_above": {"nearest_neighbours_A": {"Se": [2.56, 2.56, 2.56]}, "guest_hirshfeld_moment_muB": 0.0, "guest_bader_charge_e": 1.35, "largest_move_of_a_sheet_atom_A": 0.14, "cell_moment_muB": {"r²SCAN+rVV10": 0.0, "HSE06+rVV10": 0.0, "rev-vdW-DF2": 0.0, "RPBE": 0.0}, "highest_filled_and_lowest_empty_level_from_the_upper_vacuum_eV": {"r²SCAN+rVV10": [-4.69, -3.91], "HSE06+rVV10": [-4.83, -3.75]}}, "top_of_the_path": {"nearest_neighbours_A": {"Pt": [2.36, 2.6], "Se": [2.43, 2.44, 2.8]}, "guest_hirshfeld_moment_muB": 0.0, "guest_bader_charge_e": 1.64, "sheet_bonds_opened": ["Pt–Se from 2.51 to 4.11 Å", "Pt–Se from 2.51 to 4.05 Å"], "sheet_bonds_made": ["Pt–Pt from 3.68 to 2.73 Å"], "largest_move_of_a_sheet_atom_A": 1.01, "cell_moment_muB": {"r²SCAN+rVV10": 0.0, "HSE06+rVV10": 0.0, "rev-vdW-DF2": 0.0, "RPBE": 0.0}, "highest_filled_and_lowest_empty_level_from_the_upper_vacuum_eV": {"r²SCAN+rVV10": [-5.45, -4.75], "HSE06+rVV10": [-5.8, -4.57]}, "energy_of_bending_the_sheet_alone_eV": 4.49}, "structures": {"about": "Cartesian positions in Å, from r²SCAN+rVV10, of the guest and of 24 of the sheet's atoms about its way.", "cell": [[14.737, 0.0, 0.0], [-7.368, 12.763, 0.0], [0.0, 0.0, 17.0]], "empty": ["Pt -0.92 1.60 0.00", "Se 0.92 0.53 1.33", "Se -0.92 -0.53 -1.33", "Se -0.92 3.72 1.33", "Se -2.76 2.66 -1.33", "Pt 2.76 -4.79 0.00", "Pt 0.92 -1.60 0.00", "Se 2.76 -2.66 1.33", "Se 0.92 -3.72 -1.33", "Pt 2.76 1.60 0.00", "Se 4.61 0.53 1.33", "Se 2.76 -0.53 -1.32", "Pt 0.92 4.79 0.00", "Se 2.76 3.72 1.33", "Se 0.92 2.66 -1.33", "Pt 4.61 -1.60 0.00", "Se 4.61 2.66 -1.33", "Pt -4.61 1.60 0.00", "Se -2.76 0.53 1.33", "Se -4.61 -0.53 -1.33", "Pt -0.92 -4.79 0.00", "Pt -2.76 -1.60 0.00", "Se -0.92 -2.66 1.33", "Se -2.76 -3.72 -1.33"], "landing_from_above": ["Mg -0.92 -0.53 2.81", "Pt -0.92 1.60 0.09", "Se 0.96 0.56 1.46", "Se -0.92 -0.53 -1.23", "Se -0.92 3.76 1.35", "Se -2.72 2.64 -1.30", "Pt 2.76 -4.79 -0.01", "Pt 0.92 -1.60 0.09", "Se 2.79 -2.68 1.35", "Se 0.93 -3.67 -1.30", "Pt 2.80 1.61 -0.07", "Se 4.61 0.55 1.28", "Se 2.72 -0.56 -1.30", "Pt 0.92 4.79 -0.01", "Se 2.78 3.71 1.28", "Se 0.87 2.64 -1.30", "Pt 4.61 -1.60 -0.01", "Se 4.70 2.71 -1.42", "Pt -4.64 1.61 -0.07", "Se -2.80 0.56 1.46", "Se -4.56 -0.56 -1.30", "Pt -0.92 -4.82 -0.07", "Pt -2.77 -1.60 0.09", "Se -0.92 -2.71 1.46", "Se -2.77 -3.67 -1.30"], "top_of_the_path": ["Mg 0.28 -0.41 -0.01", "Pt -1.05 1.82 0.01", "Se 0.80 1.16 1.78", "Se -1.40 -0.11 -1.75", "Se -0.97 3.87 1.39", "Se -2.86 2.77 -1.37", "Pt 2.79 -4.83 0.00", "Pt 1.43 -2.47 -0.05", "Se 3.05 -2.76 1.63", "Se 0.86 -4.07 -1.69", "Pt 2.70 1.60 0.14", "Se 4.60 0.55 1.43", "Se 2.81 -0.64 -1.19", "Pt 0.93 4.84 0.06", "Se 2.77 3.77 1.37", "Se 0.90 2.72 -1.26", "Pt 4.70 -1.62 0.17", "Se 4.52 2.55 -1.30", "Pt -4.65 1.62 -0.04", "Se -2.81 0.57 1.28", "Se -4.65 -0.51 -1.36", "Pt -0.95 -4.88 -0.18", "Pt -2.73 -1.54 -0.14", "Se -0.82 -2.74 1.15", "Se -2.78 -3.71 -1.43"]}, "notes_on_the_results": {"doubts": ["The finer k-mesh moved r²SCAN+rVV10's binding energy from 2.14 to 1.88 eV, so it probably depends on the cell's size too.", "The finer k-mesh moved r²SCAN+rVV10's barrier from 1.25 to 1.00 eV, so it probably depends on the cell's size too."]}, "run_times": ["relaxation with r²SCAN+rVV10 in our DFT code (3 atoms): 9 s on 8 vCPUs (AMD EPYC).", "starting structures, relaxed by the learned potential PET-MAD-S 1.6 (48 atoms): 30 s on 4 vCPUs (AMD EPYC).", "r²SCAN+rVV10 relaxations in our DFT code, with searches for lower electronic states, 10 runs (48 to 49 atoms): 60 to 681 s each on 16 vCPUs (AMD EPYC, Intel Xeon).", "a search for resting places and paths, by the learned potential PET-MAD-S 1.6 (49 atoms): 479 s on 8 vCPUs (Intel Xeon).", "r²SCAN+rVV10 climbing elastic band in our DFT code, with a search for lower electronic states at its top, 5 runs (49 atoms): 513 to 7,276 s each on 16 vCPUs (AMD EPYC, Intel Xeon).", "single points in our DFT code, with searches for lower electronic states, by r²SCAN+rVV10, rev-vdW-DF2, RPBE, 5 runs (1 to 49 atoms): 57 to 1,629 s each on 16 vCPUs (AMD EPYC, Intel Xeon).", "HSE06+rVV10 single point in our DFT code, started from r²SCAN+rVV10's, with searches for lower electronic states, 3 runs (49 atoms): 1,182 to 2,464 s each on 16 vCPUs (Intel Xeon, Intel Xeon 6975P-C).", "single points in our DFT code, with searches for lower electronic states, by r²SCAN+rVV10 (48 atoms): 1,673 s on 16 vCPUs (Intel Xeon).", "HSE06+rVV10 single point in our DFT code, started from r²SCAN+rVV10's, with searches for lower electronic states (1 atoms): 13 s on one H200.", "HSE06+rVV10 single point in our DFT code, started from r²SCAN+rVV10's, with searches for lower electronic states (48 atoms): 31 s on one H100.", "r²SCAN+rVV10 relaxation of the solid metal in our DFT code (2 atoms): 22 s on 8 vCPUs (AMD EPYC)."]}